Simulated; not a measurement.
{"formula": "Ca2Cu3Zn", "space_group": "Fmmm", "property": "plasma frequency and Fermi velocity", "method": {"name": "r²SCAN", "program": "The DFT code and BoltzTraP2 26.3.1", "known_error": "In our tests on 28 metals, its plasma frequencies missed the measured ones by 13% in the median and were mostly too high, most of all in the magnets Fe and FeSn, at 1.7 and 2.6 times the measured."}, "notes": ["BoltzTraP2 interpolated the bands from 7406 irreducible k-points. The sums over the Fermi surface are at 300 K, without spin–orbit coupling. The plasma frequency is Drude's, unscreened. All electrons are taken to have one mean free path λ, which isn't calculated. Correlations that make electrons heavier are left out."], "values": {"plasma_frequency_eV": 5.74, "rms_fermi_velocity_1e5_m_per_s": 7.48, "resistivity_times_mean_free_path_1e-16_ohm_m2": 11.9, "lowest_plasma_frequency_eV": 5.16, "highest_plasma_frequency_eV": 6.18, "resistivity_times_mean_free_path_along_best_axis_1e-16_ohm_m2": 10.2, "resistivity_times_mean_free_path_along_worst_axis_1e-16_ohm_m2": 15.6}, "structure": {"cell": {"a": 7.88, "b": 8.405, "c": 14.506}, "sites": [["Ca", "8f", 0.25, 0.25, 0.25], ["Ca", "8g", 0.2472, 0, 0], ["Cu", "8i", 0, 0, 0.1651], ["Cu", "16m", 0, 0.2483, 0.0829], ["Zn", "8i", 0, 0, 0.3333]], "relaxed_in": "r²SCAN", "starting_structure": "a calculated one from the Alexandria database"}, "ground_state": {"method": "r²SCAN", "program": "dft", "energy_above_hull_meV_per_atom": 46, "magnetic_order": "none"}, "notes_on_the_results": {"notes": ["The plasma frequency is 6.18 eV along c, 5.83 along b and 5.16 along a, with a root mean square of 5.74. On their own k-mesh, these sums have 0.45 states per eV and atom at the Fermi level.", "The resistivity times λ is 10.2 × 10⁻¹⁶ Ω m² along c, 11.1 along b and 15.6 along a, with a harmonic mean of 11.9."]}, "run_times": {"this_property": ["r²SCAN single point with band energies, 21 runs (12 atoms, 192 k-points): from 8 s (bands at 62 k-points) to 1.7 min (bands at 886 k-points) on 16 vCPUs, summing to 11 min.", "BoltzTraP2, band interpolation and Boltzmann transport, 5 runs (12 atoms, 6 bands): from 6 s (381 irreducible k-points) to 47 s (2,657 irreducible k-points) on 4 vCPUs (AMD EPYC), summing to 81 s.", "BoltzTraP2, band interpolation and Boltzmann transport (12 atoms, 6 bands, 7,406 irreducible k-points): 2.6 min on 32 vCPUs (AMD EPYC).", "Together these used 4.5 vCPU-hours."]}}